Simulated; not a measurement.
{"formula": "PrBr3", "space_group": "P6_3/m", "property": "Seebeck coefficient against doping and temperature", "of": {"carriers": "holes"}, "method": {"name": "Boltzmann equation at a constant relaxation time, on HSE06's bands without spin–orbit coupling, as our own script fitted them to its levels and r²SCAN's", "program": "Our DFT code and BoltzTraP2 26.3.1", "known_error": "In our only tests with gaps over 1 eV in r²SCAN, on three oxides and TiCoSb, whose gaps reach 2.2 eV, it fell short of all 14 measured coefficients, typically by a third. Those tests were with spin–orbit coupling."}, "notes": ["BoltzTraP2 interpolated the bands from 109 k-points that symmetry leaves distinct, and misses further points near the edges by about 3 meV.", "Each mass is that of one parabolic band with as many holes and the same conductivity or Seebeck coefficient.", "The values without an axis are for grains of all orientations side by side.", "While one sign of carrier conducts, the coefficient depends on how the relaxation time changes with energy, and not on its length. The second set of values has scattering in proportion to the density of states, which in doped crystals missed measurements by more, nearly always falling short, and sometimes had the wrong sign.", "Doping only moves the Fermi level in the static crystal's bands, which is crude at 10²¹ per cm³. Phonon drag and polarons are left out, and whether the crystal can be so doped or so heated isn't calculated.", "The remaining notes are on the crystal's structure and ground state.", "Pr is calculated as trivalent, with its 4f electrons held in the core, so their moment and levels are left out. Its PAW file is pslibrary's, regenerated with an added f projector that was set by agreement with VASP.", "The gap in r²SCAN+rVV10 is usually too narrow, but the 4f levels that are left out, above all Pr's and Tb's, can really lie inside a wide gap, and make the real one narrower still."], "caution": "Some of these results are doubtful; see the notes after them.", "values": {"net_doping_per_cm3": [1e+18, 1e+19, 1e+20, 1e+21], "seebeck_coefficient_microvolt_per_K": {"300 K": [737, 539, 344, 160], "600 K": [809, 611, 413, 216], "900 K": [842, 643, 445, 247]}, "seebeck_coefficient_with_scattering_by_density_of_states_microvolt_per_K": {"300 K": [639, 442, 254, 115], "600 K": [763, 565, 368, 185], "900 K": [816, 618, 420, 227]}, "seebeck_coefficient_by_axis_microvolt_per_K": {"a": {"300 K": [742, 544, 348, 164], "600 K": [816, 618, 419, 223], "900 K": [850, 652, 453, 256]}, "c": {"300 K": [733, 535, 340, 156], "600 K": [802, 604, 406, 209], "900 K": [832, 634, 435, 236]}}, "conductivity_over_relaxation_time_1e18_per_ohm_m_s": {"300 K": [0.012, 0.12, 1.2, 12], "600 K": [0.01, 0.1, 1.0, 9.8], "900 K": [0.0088, 0.088, 0.87, 8.4]}, "conductivity_over_relaxation_time_by_axis_1e18_per_ohm_m_s": {"a": {"300 K": [0.0089, 0.089, 0.88, 8.6], "600 K": [0.0079, 0.079, 0.78, 7.6], "900 K": [0.007, 0.07, 0.7, 6.8]}, "c": {"300 K": [0.018, 0.18, 1.8, 17], "600 K": [0.015, 0.15, 1.5, 14], "900 K": [0.012, 0.12, 1.2, 12]}}, "fermi_level_below_the_valence_band_top_eV": {"300 K": [-0.15, -0.09, -0.03, 0.05], "600 K": [-0.36, -0.24, -0.12, 0.01], "900 K": [-0.59, -0.41, -0.23, -0.05]}, "conductivity_mass_in_electron_masses": {"300 K": [2.3, 2.3, 2.4, 2.4], "600 K": [2.8, 2.8, 2.8, 2.9], "900 K": [3.2, 3.2, 3.2, 3.3]}, "seebeck_mass_in_electron_masses": {"300 K": [6.6, 6.6, 6.7, 6.7], "600 K": [5.8, 5.8, 5.7, 5.5], "900 K": [4.9, 4.9, 4.9, 4.7]}, "highest_power_factor_over_relaxation_time_1e10_W_per_m_K2_s": {"300 K": 30, "600 K": 46, "900 K": 51}, "doping_at_that_power_factor_per_cm3": {"300 K": 1e+21, "600 K": 1e+21, "900 K": 1e+21}, "seebeck_coefficient_at_that_power_factor_microvolt_per_K": {"300 K": 160, "600 K": 216, "900 K": 247}, "gap_of_these_bands_eV": 4.5}, "structure": {"cell": {"a": 7.938, "c": 4.435}, "sites": [["Pr", "2c", "1/3", "2/3", 0.25], ["Br", "6h", 0.3842, 0.0859, 0.25]], "relaxed_in": "r²SCAN+rVV10", "starting_structure": "a measured one from the Crystallography Open Database"}, "ground_state": {"method": "r²SCAN+rVV10", "program": "our DFT code", "energy_above_hull_meV_per_atom": 0, "magnetic_order_without_4f_moments": "none"}, "notes_on_the_results": {"notes": ["The bands are r²SCAN's, corrected by a fit to HSE06's own levels at 57 k-points. Near the edges the fit misses a point that is left out of it by about 2 meV, on average.", "The bands have a gap of 4.50 eV, against a gap of 3.89 eV in r²SCAN. The 4f electrons of Pr are held in the core. That leaves out their moments, which would scatter the carriers, and their levels, which may lie in the gap and trap them.", "Within 0.3 eV of their top, the valence bands have maxima at Γ (one valley, shared by 2 bands), at M (3 valleys, 0.03 eV lower), at Γ (one valley, 0.12 eV lower), at a point near k = (0.33, 0.33, 0.31) (4 valleys, 0.19 eV lower) and further off at other points. Here k is in the reciprocal axes of the conventional cell. Valleys with a barrier of under 15 meV between them count as one.", "These bands leave out spin–orbit coupling, which our DFT code can't give with the PAW files that we made to hold 4f in the core. It would change the coefficient wherever it splits or moves a band's edge, and may well split the holes', which several bands share. In VASP's r²SCAN, the bands have a gap of 3.70 eV with it, and a gap of 3.89 eV without.", "The highest power factor is sought among the dopings of 10¹⁷ to 10²¹ per cm³ that give the coefficient the carriers' own sign, and leave the Fermi level within 0.5 eV of the gap. At 300, 600 and 900 K it is still rising at one of those limits.", "The remaining notes are on the crystal's structure and ground state.", "Only estimates put some other structures of this formula higher, so one may still be lower. They rest partly on a stored DFT result in VASP's r²SCAN, shifted by a fit to the scale of our DFT code's r²SCAN+rVV10, and partly on a structure that a learned potential relaxed, and DFT didn't."]}, "run_times": {"this_property": ["Our DFT code, r²SCAN single point, 2 runs (8 atoms): 6 s (45 k-points) and 10 s (225 k-points) on 4 vCPUs (Intel Xeon).", "Our DFT code, r²SCAN single point with band energies, 8 runs (8 atoms, 45 k-points): from 6 s (bands at 4 k-points) to 33 s (bands at 83 k-points) on 4 vCPUs (Intel Xeon), summing to 1.7 min.", "Gaussian-process model of a hybrid's correction to the bands, 3 runs: 1 to 2 s each on 4 vCPUs (AMD EPYC), summing to 4 s.", "Our DFT code, HSE06 single point with band energies, 2 runs (8 atoms, 45 k-points, light settings): 2.3 min (bands at 28 k-points) and 2.5 min (bands at 20 k-points) on 16 vCPUs (AMD EPYC).", "BoltzTraP2, band interpolation and Boltzmann transport (8 atoms, 14 bands, 109 irreducible k-points): 6 s on 4 vCPUs (AMD EPYC).", "BoltzTraP2, band interpolation and search for valleys (8 atoms, 14 bands, 109 irreducible k-points): 3 s on 4 vCPUs (AMD EPYC).", "Together these used 85 vCPU-minutes."]}}